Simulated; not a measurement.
{"material": "amorphous Ta₀.₇La₀.₃O₂.₂ on monolayer MoSe₂", "family": "amorphous insulators on monolayer channels", "design": {"channel": "MoSe2", "host": "Ta", "guest": "La", "share": 0.3, "nitrogen": 0}, "what": "one periodic stack of amorphous Ta₀.₇La₀.₃O₂.₂ and monolayer MoSe₂, with two interfaces", "formula": "La11Mo12Ta25H8O83Se24", "method": "A stack is periodic, with one perfect trigonal prismatic sheet of 12 formula units between the two faces of a film of the insulator. The film was melted and quenched alone by the learned potential PET-MAD, with every mass set to 25 u, and four hydrogens on each face, which extra anions balance (two H₂O in an oxide). Restraints kept it within 21 Å, the anions apart, and each hydrogen on an anion near its face. That potential, with D3's dispersion, laid the sheet on the film and set the stack's height. Then r²SCAN+rVV10 relaxed its atoms for up to about eight steps at Γ, and r²SCAN at one other k-point lined up the sheet and the film's middle by the potentials at their atoms. The insulator's edges are medians over 6 cells of the glass alone, which PET-MAD quenched and r²SCAN relaxed. They are from PBE0 with 1/ε∞ of exact exchange, in one snapshot of PET-MAD's zero-point and 300 K vibrations. The sheet is cut from the 2H crystal, as r²SCAN+rVV10 relaxes that. Its edges are the free sheet's in HSE06, each moved as spin–orbit coupling moves r²SCAN's. The code is our DFT code, but for the crystal, the spin–orbit shifts and the glass's ε∞, which are VASP's.", "check_against_measurements": {"summary": "This method failed its check, against 20 barriers for holes by photoemission on MoS₂ and WS₂ of one or more layers. A change of insulator was 1.31 eV off (root mean square), where 0.5 was allowed and predicting no change gives 1.28. The values were 1.0 eV off, and the worst, one each of TiO₂ and ZnO, 2.5 eV. Three changes of channel on silica were 0.95 eV off, against 0.57. Six conduction edges by internal photoemission were from 0.4 eV too low to 1.4 eV too high. These figures are from before hydrogen was tethered to the anions in the melt. The channel's gap, which the barrier for electrons subtracts, is unchecked, as are the density, the permittivity and the bonds.", "properties": {}}, "caveats": ["The barriers rest on the dipoles of the film's faces, which the potential and the assumed amount of hydrogen set, and the standard errors leave that out. The potential feels no long-range field, and nothing keeps a film unpolarised. So a stack's barriers are for the film's middle, between faces whose own can differ by 2 eV. An insulator that is grown on a sheet may meet it quite differently, and its screening of the sheet's gap isn't included.", "A stack has a gap if r²SCAN gives it over 0.3 eV at its one k-point. The others are averaged in, and the mean is unsound if they are the majority.", "By our own rule, a cell is partly crystallised if its cations' strongest Bragg peak is over half a perfect crystal's. Glassy ones have 0.15 to 0.4 of it, and some lie between.", "The hybrid's gaps of these glasses can miss those of real films by about 2 eV either way. Silica's is 9.9 eV against a measured 8.9 (Afanas'ev and Stesmans, 2000).", "The quick quench leaves defects in some films, such as molecules of water, or silicon with under four anions."], "this_stack": {"electron_barrier_ev": 1.63, "hole_barrier_ev": 2.299, "r2scan_gap_at_one_k_point_ev": 2.002}, "mean_of_all_stacks": {"electron_barrier_ev": 1.493, "hole_barrier_ev": 2.435, "percent_with_a_gap": 100.0}, "partly_crystallised": false, "strongest_bragg_peak_of_the_cations": 0.273, "closest_pair_across_without_hydrogen": {"atoms": "Se–O", "angstrom": 3.0}, "hydrogens_on_no_anion": 0, "oxygens_with_two_or_more_hydrogens": 0, "quench_ps": 14.7, "structure_from_learned_potential": {"lattice_angstrom": [[11.46, 0.0, 0.0], [-5.73, 9.924, 0.0], [0.0, 0.0, 25.963]], "sites_fractional": [["Mo", 0.1597, 0.6696, 0.0564], ["Se", 0.8262, 0.336, 0.9916], ["Se", 0.823, 0.3339, 0.1186], ["Mo", 0.3253, 0.0017, 0.0551], ["Se", 0.9928, 0.6683, 0.9926], ["Se", 0.9918, 0.6685, 0.1195], ["Mo", 0.1581, 0.1681, 0.0553], ["Se", 0.8256, 0.8363, 0.9919], ["Se", 0.8243, 0.8352, 0.1189], ["Mo", 0.3247, 0.5009, 0.0549], ["Se", 0.992, 0.1697, 0.9917], ["Se", 0.9919, 0.1686, 0.1194], ["Mo", 0.4915, 0.8347, 0.0548], ["Se", 0.1577, 0.5038, 0.9929], ["Se", 0.1601, 0.5019, 0.1192], ["Mo", 0.4915, 0.3346, 0.0547], ["Se", 0.158, 0.0012, 0.9916], ["Se", 0.1591, 0.0021, 0.1191], ["Mo", 0.6583, 0.6677, 0.0548], ["Se", 0.3241, 0.3342, 0.9911], ["Se", 0.3253, 0.3348, 0.1186], ["Mo", 0.8254, 0.0028, 0.0554], ["Se", 0.4914, 0.6677, 0.9909], ["Se", 0.4917, 0.6673, 0.1179], ["Mo", 0.6575, 0.1683, 0.0546], ["Se", 0.3244, 0.8343, 0.9916], ["Se", 0.3271, 0.8365, 0.1193], ["Mo", 0.8246, 0.5017, 0.0556], ["Se", 0.4912, 0.1679, 0.991], ["Se", 0.4916, 0.1686, 0.1186], ["Mo", 0.9924, 0.8356, 0.0557], ["Se", 0.6591, 0.5016, 0.991], ["Se", 0.657, 0.5012, 0.1188], ["Mo", 0.9921, 0.3356, 0.0559], ["Se", 0.6588, 0.0018, 0.9911], ["Se", 0.6573, 0.0019, 0.1181], ["O", 0.1999, 0.3456, 0.2678], ["O", 0.6135, 0.8228, 0.3137], ["O", 0.3078, 0.9179, 0.7966], ["O", 0.6868, 0.7191, 0.539], ["O", 0.8903, 0.9507, 0.3169], ["La", 0.1667, 0.7159, 0.7494], ["La", 0.832, 0.0987, 0.7567], ["O", 0.8433, 0.8596, 0.7541], ["Ta", 0.7938, 0.0624, 0.3044], ["Ta", 0.8403, 0.7511, 0.8159], ["O", 0.1659, 0.123, 0.3434], ["O", 0.9074, 0.2376, 0.4402], ["Ta", 0.8799, 0.0679, 0.4482], ["O", 0.1915, 0.3764, 0.7352], ["Ta", 0.3679, 0.3837, 0.4517], ["O", 0.7606, 0.0158, 0.3814], ["O", 0.6456, 0.086, 0.3046], ["Ta", 0.88, 0.4044, 0.6869], ["O", 0.8471, 0.2129, 0.6677], ["O", 0.7518, 0.2056, 0.5635], ["O", 0.5824, 0.5224, 0.621], ["Ta", 0.3673, 0.3917, 0.7447], ["O", 0.1744, 0.395, 0.5704], ["O", 0.3109, 0.2128, 0.482], ["O", 0.8059, 0.4282, 0.6204], ["O", 0.3988, 0.8783, 0.3121], ["O", 0.059, 0.4637, 0.65], ["Ta", 0.2722, 0.8299, 0.5331], ["O", 0.8105, 0.5723, 0.5443], ["O", 0.1905, 0.1619, 0.5837], ["Ta", 0.1857, 0.5501, 0.5909], ["O", 0.6123, 0.1889, 0.3949], ["Ta", 0.4207, 0.7425, 0.2884], ["O", 0.9966, 0.2204, 0.8124], ["Ta", 0.8177, 0.398, 0.5449], ["O", 0.3022, 0.6755, 0.5355], ["O", 0.8096, 0.7995, 0.6311], ["O", 0.1119, 0.9303, 0.4252], ["O", 0.3979, 0.5924, 0.3382], ["O", 0.3953, 0.0715, 0.7087], ["La", 0.5013, 0.1506, 0.4734], ["O", 0.7758, 0.0069, 0.2328], ["O", 0.4928, 0.7935, 0.2218], ["O", 0.3941, 0.8098, 0.7112], ["Ta", 0.2669, 0.5459, 0.389], ["O", 0.93, 0.2406, 0.3041], ["O", 0.7536, 0.8523, 0.8418], ["Ta", 0.097, 0.4186, 0.2811], ["O", 0.4961, 0.5651, 0.7317], ["O", 0.7335, 0.5731, 0.8028], ["O", 0.845, 0.654, 0.2349], ["O", 0.153, 0.4127, 0.8863], ["O", 0.0013, 0.4886, 0.5455], ["La", 0.9555, 0.6967, 0.6212], ["O", 0.5609, 0.0813, 0.6382], ["O", 0.0046, 0.084, 0.7064], ["O", 0.9568, 0.5914, 0.7018], ["O", 0.4282, 0.1617, 0.3112], ["O", 0.9938, 0.6233, 0.4035], ["O", 0.4775, 0.1672, 0.8415], ["O", 0.2779, 0.0042, 0.5356], ["O", 0.9889, 0.421, 0.2254], ["Ta", 0.0418, 0.9559, 0.36], ["O", 0.6883, 0.3508, 0.705], ["Ta", 0.0321, 0.9489, 0.7342], ["O", 0.6636, 0.9599, 0.6877], ["O", 0.3153, 0.3885, 0.8165], ["O", 0.1567, 0.7674, 0.4796], ["O", 0.5987, 0.7415, 0.4209], ["La", 0.688, 0.3519, 0.7911], ["Ta", 0.3567, 0.0904, 0.7795], ["O", 0.189, 0.0801, 0.7742], ["Ta", 0.1548, 0.0715, 0.5251], ["O", 0.0928, 0.4564, 0.355], ["O", 0.0451, 0.1166, 0.4811], ["O", 0.7451, 0.3515, 0.4779], ["Ta", 0.7449, 0.5621, 0.2944], ["O", 0.7625, 0.6801, 0.3491], ["O", 0.8942, 0.0733, 0.5979], ["Ta", 0.624, 0.5214, 0.5532], ["O", 0.3655, 0.9819, 0.4022], ["La", 0.5517, 0.7114, 0.6645], ["O", 0.48, 0.4929, 0.5094], ["La", 0.1155, 0.2652, 0.647], ["La", 0.851, 0.3808, 0.3966], ["La", 0.5196, 0.759, 0.5003], ["O", 0.0171, 0.808, 0.7876], ["Ta", 0.1484, 0.3903, 0.8128], ["Ta", 0.8194, 0.8902, 0.5712], ["La", 0.5139, 0.2786, 0.6468], ["O", 0.2462, 0.3575, 0.3955], ["O", 0.3398, 0.6108, 0.6318], ["O", 0.1423, 0.5475, 0.7982], ["O", 0.7878, 0.4395, 0.3171], ["O", 0.1726, 0.7473, 0.5959], ["O", 0.3388, 0.5489, 0.4547], ["O", 0.764, 0.9694, 0.5008], ["O", 0.5803, 0.3352, 0.5542], ["O", 0.6077, 0.0861, 0.7653], ["O", 0.8762, 0.3434, 0.7557], ["O", 0.6434, 0.8963, 0.5908], ["O", 0.0957, 0.8347, 0.3362], ["O", 0.491, 0.3849, 0.4089], ["O", 0.4554, 0.9323, 0.5095], ["O", 0.2689, 0.7093, 0.3958], ["O", 0.5685, 0.477, 0.2773], ["O", 0.2389, 0.6073, 0.2699], ["La", 0.3638, 0.3226, 0.3204], ["Ta", 0.7199, 0.8156, 0.3698], ["Ta", 0.7305, 0.0836, 0.6159], ["O", 0.4648, 0.2952, 0.7644], ["O", 0.8897, 0.9134, 0.4126], ["Ta", 0.5154, 0.9906, 0.7063], ["O", 0.3355, 0.3039, 0.6781], ["O", 0.9877, 0.9062, 0.5487], ["O", 0.8955, 0.7383, 0.8839], ["O", 0.0819, 0.8741, 0.6833], ["Ta", 0.4868, 0.0652, 0.3463], ["Ta", 0.1472, 0.7858, 0.4037], ["H", 0.826, 0.9656, 0.2206], ["H", 0.8964, 0.3527, 0.2202], ["H", 0.5864, 0.8651, 0.2177], ["H", 0.9295, 0.6674, 0.222], ["H", 0.7355, 0.8487, 0.8781], ["H", 0.4768, 0.0989, 0.8634], ["H", 0.9655, 0.8039, 0.9055], ["H", 0.1733, 0.3589, 0.9088]]}, "structure_after_r2scan": {"lattice_angstrom": [[11.46, 0.0, 0.0], [-5.73, 9.924, 0.0], [0.0, 0.0, 25.963]], "sites_fractional": [["Mo", 0.1212, 0.6251, 0.0578], ["Se", 0.7881, 0.2922, 0.9933], ["Se", 0.7866, 0.2907, 0.1213], ["Mo", 0.2876, 0.9576, 0.0569], ["Se", 0.9543, 0.6238, 0.9937], ["Se", 0.9545, 0.6251, 0.1213], ["Mo", 0.1206, 0.1248, 0.0568], ["Se", 0.7866, 0.7916, 0.9933], ["Se", 0.7866, 0.7916, 0.1213], ["Mo", 0.2871, 0.4578, 0.0565], ["Se", 0.9543, 0.1259, 0.993], ["Se", 0.955, 0.125, 0.1212], ["Mo", 0.4538, 0.7909, 0.0567], ["Se", 0.1191, 0.4588, 0.9938], ["Se", 0.1226, 0.4584, 0.1214], ["Mo", 0.4543, 0.2914, 0.0567], ["Se", 0.1202, 0.9573, 0.9932], ["Se", 0.1208, 0.958, 0.1209], ["Mo", 0.6202, 0.6244, 0.057], ["Se", 0.2873, 0.2911, 0.9927], ["Se", 0.2876, 0.2915, 0.1208], ["Mo", 0.7878, 0.9589, 0.057], ["Se", 0.4539, 0.6244, 0.9925], ["Se", 0.453, 0.6237, 0.1206], ["Mo", 0.6205, 0.125, 0.0567], ["Se", 0.2867, 0.7904, 0.9929], ["Se", 0.2887, 0.7921, 0.1214], ["Mo", 0.7873, 0.4581, 0.0575], ["Se", 0.454, 0.1244, 0.9927], ["Se", 0.4539, 0.1247, 0.1209], ["Mo", 0.9533, 0.7909, 0.0573], ["Se", 0.6216, 0.4585, 0.993], ["Se", 0.62, 0.4579, 0.1213], ["Mo", 0.9544, 0.2918, 0.0576], ["Se", 0.6209, 0.9582, 0.9928], ["Se", 0.6203, 0.9584, 0.1201], ["O", 0.1987, 0.3643, 0.2649], ["O", 0.6147, 0.8426, 0.316], ["O", 0.3301, 0.9418, 0.7993], ["O", 0.6896, 0.7258, 0.5422], ["O", 0.8892, 0.9581, 0.3169], ["La", 0.1874, 0.7338, 0.7552], ["La", 0.8549, 0.1208, 0.7554], ["O", 0.8678, 0.8899, 0.7642], ["Ta", 0.7922, 0.0717, 0.3039], ["Ta", 0.8628, 0.7665, 0.821], ["O", 0.1631, 0.1388, 0.3419], ["O", 0.8992, 0.2474, 0.4446], ["Ta", 0.8823, 0.0813, 0.4468], ["O", 0.2001, 0.3839, 0.7347], ["Ta", 0.3824, 0.3971, 0.4465], ["O", 0.7688, 0.0321, 0.3811], ["O", 0.6487, 0.1018, 0.3057], ["Ta", 0.9081, 0.4206, 0.6862], ["O", 0.8696, 0.2298, 0.6662], ["O", 0.7622, 0.2174, 0.5633], ["O", 0.5934, 0.5327, 0.6218], ["Ta", 0.3765, 0.3999, 0.7407], ["O", 0.2051, 0.4121, 0.5678], ["O", 0.3273, 0.2219, 0.4732], ["O", 0.8353, 0.4501, 0.6207], ["O", 0.404, 0.8974, 0.3098], ["O", 0.0852, 0.4745, 0.6463], ["Ta", 0.2746, 0.8394, 0.5304], ["O", 0.8213, 0.5838, 0.5458], ["O", 0.1873, 0.1669, 0.5704], ["Ta", 0.2028, 0.5616, 0.5859], ["O", 0.6136, 0.1968, 0.3982], ["Ta", 0.4214, 0.7559, 0.2896], ["O", 0.0122, 0.2338, 0.8158], ["Ta", 0.8319, 0.4103, 0.5456], ["O", 0.2915, 0.6782, 0.525], ["O", 0.8282, 0.8157, 0.629], ["O", 0.1185, 0.9507, 0.4262], ["O", 0.4048, 0.6064, 0.3381], ["O", 0.409, 0.0807, 0.7088], ["La", 0.5144, 0.1588, 0.479], ["O", 0.7708, 0.0092, 0.2329], ["O", 0.4932, 0.7909, 0.2227], ["O", 0.4107, 0.8225, 0.7131], ["Ta", 0.2717, 0.556, 0.3885], ["O", 0.9318, 0.2489, 0.3014], ["O", 0.7504, 0.8334, 0.8506], ["Ta", 0.0933, 0.4323, 0.2821], ["O", 0.5006, 0.5744, 0.7273], ["O", 0.7641, 0.5897, 0.804], ["O", 0.857, 0.6503, 0.2376], ["O", 0.1973, 0.4302, 0.8862], ["O", 0.0149, 0.4928, 0.5424], ["La", 0.9692, 0.7119, 0.6233], ["O", 0.5787, 0.0981, 0.6399], ["O", 0.018, 0.0961, 0.7055], ["O", 0.9916, 0.6082, 0.7013], ["O", 0.4286, 0.1745, 0.3144], ["O", 0.9973, 0.64, 0.4], ["O", 0.4976, 0.1986, 0.8405], ["O", 0.2884, 0.0171, 0.5295], ["O", 0.9828, 0.4498, 0.2301], ["Ta", 0.0441, 0.9713, 0.36], ["O", 0.7197, 0.3736, 0.7043], ["Ta", 0.051, 0.9674, 0.7367], ["O", 0.6824, 0.9763, 0.6871], ["O", 0.333, 0.392, 0.813], ["O", 0.1524, 0.7807, 0.4782], ["O", 0.6036, 0.7618, 0.4227], ["La", 0.7101, 0.3679, 0.7905], ["Ta", 0.3774, 0.1114, 0.7792], ["O", 0.2109, 0.1034, 0.7735], ["Ta", 0.1608, 0.0776, 0.5119], ["O", 0.0924, 0.4616, 0.3565], ["O", 0.0583, 0.1363, 0.4699], ["O", 0.7522, 0.3711, 0.4794], ["Ta", 0.7398, 0.5628, 0.294], ["O", 0.7523, 0.6839, 0.347], ["O", 0.907, 0.0839, 0.5969], ["Ta", 0.6342, 0.5294, 0.5536], ["O", 0.365, 0.9847, 0.4024], ["La", 0.5701, 0.7276, 0.6612], ["O", 0.4966, 0.4971, 0.5056], ["La", 0.125, 0.2671, 0.6406], ["La", 0.8536, 0.3968, 0.3984], ["La", 0.5213, 0.7619, 0.504], ["O", 0.0395, 0.8274, 0.7885], ["Ta", 0.1677, 0.4008, 0.8131], ["Ta", 0.833, 0.9029, 0.5679], ["La", 0.5334, 0.2954, 0.6505], ["O", 0.2524, 0.3695, 0.3929], ["O", 0.3745, 0.6499, 0.6177], ["O", 0.1623, 0.5596, 0.8014], ["O", 0.7734, 0.4372, 0.3201], ["O", 0.1829, 0.7602, 0.5935], ["O", 0.3518, 0.5598, 0.4524], ["O", 0.7763, 0.9773, 0.5009], ["O", 0.5935, 0.343, 0.5584], ["O", 0.6261, 0.1053, 0.7649], ["O", 0.9008, 0.3586, 0.7554], ["O", 0.6565, 0.9118, 0.59], ["O", 0.1044, 0.856, 0.3365], ["O", 0.5037, 0.4128, 0.3998], ["O", 0.4627, 0.9385, 0.5112], ["O", 0.268, 0.7172, 0.3947], ["O", 0.5675, 0.4821, 0.2716], ["O", 0.2367, 0.6225, 0.2749], ["La", 0.3627, 0.3365, 0.3157], ["Ta", 0.7211, 0.8241, 0.3699], ["Ta", 0.7447, 0.0959, 0.6161], ["O", 0.4883, 0.3123, 0.7563], ["O", 0.8888, 0.9192, 0.4121], ["Ta", 0.5319, 0.0038, 0.7071], ["O", 0.3402, 0.3071, 0.6745], ["O", 0.9924, 0.9161, 0.5395], ["O", 0.9323, 0.7585, 0.8865], ["O", 0.0932, 0.8887, 0.6848], ["Ta", 0.4887, 0.0781, 0.3482], ["Ta", 0.1531, 0.8018, 0.4031], ["H", 0.8223, 0.9673, 0.2229], ["H", 0.893, 0.3788, 0.2218], ["H", 0.5854, 0.8662, 0.2189], ["H", 0.9327, 0.6393, 0.2284], ["H", 0.7191, 0.8094, 0.8856], ["H", 0.4921, 0.1353, 0.8663], ["H", 0.9962, 0.8269, 0.9094], ["H", 0.2406, 0.3898, 0.905]]}, "definitions": "The barrier for holes is the channel's valence edge less the insulator's, and that for electrons is the insulator's conduction edge less the channel's. By our own rule, the glass's valence edge passes over one filled level for every 20 anions, which in oxides usually puts it 0.2 to 0.7 eV under the highest, and with nitrogen can put it further. Its conduction edge passes over up to as many empty levels that are spread over fewer than ten atoms.", "run_times": ["r²SCAN and HSE06 on the channel in our DFT code, 2 runs (3 to 12 atoms): 10 to 58 s each on 16 vCPUs (AMD EPYC).", "melt, quench and vibrations of the glass with PET-MAD, 6 runs (96 atoms): 793 to 2,011 s each on 4 vCPUs (AMD EPYC, Intel Xeon).", "r²SCAN relaxation of the glass in our DFT code, 6 runs (96 atoms): 142 to 574 s each on 16 vCPUs (AMD EPYC, Intel Xeon).", "levels of the glass in our DFT code, once with HSE06 and twice with dielectric-dependent PBE0, 6 runs (96 atoms): 222 to 411 s each on 16 vCPUs (AMD EPYC, Intel Xeon).", "melt and quench of the film with PET-MAD, 16 runs (127 atoms): 1,519 to 6,025 s each on 4 vCPUs (AMD EPYC).", "relaxation of the sheet on the film with PET-MAD and D3, 16 runs (163 atoms): 392 to 1,162 s each on 4 vCPUs (AMD EPYC).", "r²SCAN+rVV10 relaxation of the stack in our DFT code, 16 runs (163 atoms): 99 to 319 s each on 16 vCPUs (AMD EPYC, Intel Xeon)."]}